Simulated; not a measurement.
{"formula": "RbAg3Se2", "space_group": "C2/m", "property": "refractive index and optical absorption", "method": {"name": "r²SCAN by independent particles, moved to HSE06's gap, without excitons, local fields, phonons or spin–orbit coupling", "program": "dft", "known_error": "In our tests on 54 crystals with direct gaps over 1.2 eV, it missed the refractive index measured below the gap by 3% on average, while Abbe numbers were about a quarter too high, and absorption near the edge was often only half the measured."}, "notes": ["The onsets share the error of HSE06's gap. In our tests on 80 compounds of Cu or Ag, HSE06 missed the measured gap by 0.35 eV on average, and was usually too narrow.", "The remaining notes are on the crystal's structure and ground state.", "r²SCAN puts Cu's and Ag's filled d levels too high, so such a compound's gap is typically 0.6 to 1.1 eV too narrow, and can close."], "caution": "Some of these results are doubtful; see the notes after them.", "structure": {"cell": {"a": 16.639, "b": 4.396, "c": 8.995, "beta": 113.53}, "sites": [["Rb", "4i", 0.1351, 0, 0.0476], ["Ag", "4i", 0.0585, 0, 0.406], ["Ag", "4i", 0.3112, 0, 0.561], ["Ag", "4i", 0.4094, 0, 0.3585], ["Se", "4i", 0.1992, 0, 0.6996], ["Se", "4i", 0.4799, 0, 0.7808]], "relaxed_in": "r²SCAN", "starting_structure": "a measured one from the Crystallography Open Database"}, "values": {"refractive_index_at_long_wavelengths": 2.73, "electronic_permittivity": 7.45, "refractive_index_at_589_nm": 2.85, "refractive_index_at_589_nm_by_polarisation": {"nearly perpendicular to the bc plane": 2.72, "along b": 2.83, "at 7° from c": 2.99}, "birefringence_at_long_wavelengths": 0.081, "birefringence_at_589_nm": 0.272, "abbe_number": null, "onset_of_direct_absorption_at_1_per_μm_eV": 0.92, "onset_above_band_gap_eV": 0.1, "onset_of_direct_absorption_at_10_per_μm_eV": 2.15, "direct_absorption_at_589_nm_per_μm": 9.5, "efficiency_of_an_ideal_solar_cell_0.5_μm_thick_by_direct_absorption_percent": 24.7}, "ground_state": {"method": "r²SCAN", "program": "dft", "energy_above_hull_meV_per_atom": 0, "magnetic_order": "none"}, "notes_on_the_results": {"notes": ["Every transition is moved up by 0.45 eV, which makes the least direct gap 0.86 eV, as in HSE06. The band gap in HSE06 is 0.82 eV, and without phonons nothing is absorbed between the two.", "The transition across r²SCAN's least direct gap, at Γ, is weak: its Kane energy 2|p|²/m is 0.86 eV, as a mean over polarisations. The first transition at that point whose mean Kane energy is 1 eV or more lies 0.48 eV higher.", "Some polarisation reaches 1 per μm at 0.87 eV, and at 1.24 eV all of them do, a spread of 0.37 eV. The first polarisation lies along b and the last perpendicular to the ab plane, 90° apart.", "Up to 8 eV, the mean ε₂, smoothed, has peaks of 3.3 at 2.4 eV, 6.9 at 4.4 eV and 7.8 at 5.8 eV.", "Light of 589 nm lies above the direct gap, so the index there is the real part of a complex one, which we haven't tested and which can change fast with the wavelength. The mean index doesn't rise from 656 nm to 486, where it is 2.86 and 2.70, so it has no Abbe number.", "Sunlight (AM1.5G) offers 53.2 mA/cm² above the band gap of 0.82 eV, of which a film 500 nm thick on a mirror, with no reflection at its front, absorbs 50.0. With only the radiative loss of a perfect absorber with that gap, a film's efficiency would be 24.7%. That is as uncertain as the absorption near the edge.", "The shift exceeds the gap that it corrects, so the strength of the absorption near the edge is uncertain.", "The remaining notes are on the crystal's structure and ground state.", "Learned potentials relaxed some other structures of this formula and put them higher, and DFT didn't calculate them, so one may still be lower."]}, "run_times": {"this_property": ["HSE06 single point with band energies (12 atoms, 60 k-points, bands at 3 k-points): 85 s on 16 vCPUs (AMD EPYC).", "HSE06 single point (12 atoms, 60 k-points): 3.0 min on 16 vCPUs (AMD EPYC).", "r²SCAN single point with independent-particle optics, 2 runs (12 atoms, 108 k-points): 32 s (1 k-point for the optics, 16 empty bands) and 31 min (56 empty bands) on 4 vCPUs (AMD EPYC).", "Together these used 3.3 vCPU-hours."]}}